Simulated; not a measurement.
{"property": "capture of carriers at a defect's level", "host": "wurtzite ZnO", "formula": "ZnO", "space_group": "P6_3mc", "defect": "vanadium (V, which isn't a vacancy) on a site of Zn", "symbol": "V_Zn", "level": "(+3/+2)", "series": ["Capture at the levels of V_Zn in wurtzite ZnO", "Capture at the (+3/+2) level of V_Zn in wurtzite ZnO, alone and with a neighbouring defect", "Capture at the (+3/+2) level of defects on a site of Zn in wurtzite ZnO", "Capture at the (+3/+2) level of V on a cation's site, in several hosts"], "method": "Every value is calculated by DFT, and not measured, in our plane-wave PAW DFT code. Each is under its method's name: the screened hybrid HSE06; DD-r²SCAN, which is r²SCAN with a share of 1/ε∞ = 0.229 of unscreened exact exchange; the middle-range hybrid HISS; or plain r²SCAN, whose gap is too narrow. The cell has 140 sites, on r²SCAN's lattice, with one mean-value k-point and smooth cutoffs centred on 510 eV (HSE06 and HISS) and 540 eV (DD-r²SCAN and r²SCAN). Each charge's start came from a search of many sites, shapes and spins in r²SCAN and HSE06. HSE06 relaxed those starts. To find two states that a downhill path joins, one charge's structure is then given the other charge and relaxed. Each method relaxed both states at those spins, and followed each along the line through the minima, with closed shells kept unpolarised. Lower electronic states were searched for at both minima's structures, and not at the other points. The points take a looser SCF tolerance than the default, which moved a test's energy by under 0.2 meV. Where the carrier leaves its orbital on the defect, the difference of the two curves is extended as a straight line. Levels have Kumagai and Oba's correction (Phys. Rev. B 89, 195205), and count from that method's own band edges. The ions beyond the cell are added, as a second vibration that a point charge displaces, to the relaxation energies, Huang–Rhys factors, light, barriers and cross-sections. Cross-sections follow Alkauskas, Yan and Van de Walle (Phys. Rev. B 90, 075202), on each method's anharmonic curves. All take HSE06's electron–phonon coupling with the bands within 26 meV of the edge, uncorrected for the cell's charge, and a point charge's Sommerfeld factor at HSE06's harmonic mean mass. That analysis is by our own code. There is no spin–orbit coupling, dispersion term, vibrational entropy or narrowing of the gap by vibrations.", "lab_check": {"result": "This kind missed most of the marks that were set before it was compared with measurements. Only its levels passed. The figures are HSE06's, mostly for Si, Ge and GaN, and no gate oxide or silicon nitride was checked.", "levels": "Passed in HSE06 and DD-r²SCAN, and missed in the other two. 55 of 57 were found, and missed by 0.13 eV on average (10% of the gap), and by up to 0.67. DD-r²SCAN's missed by 0.13, HISS's by 0.18 and r²SCAN's by 0.28. Differences within a host missed by 0.14 eV, which is 90% of their mean size, though those over 0.2 eV had the right sign in 93% of pairs. The only three in oxides (Ga₂O₃ and ZnO) were all about 0.4 eV too shallow (34 to 71% of their depth). HSE06's gaps of GaN and AlN are 8% too narrow, and the other hybrids' 5 to 16% too wide. Oxides' gaps may be further off.", "relaxation_energies": "Missed. 20 were too large by 0.17 eV on average (53% of the measured mean), as an offset and not a factor, and the other hybrids' were larger still. In GaN about 0.07 eV of that comes from how the measured ones are defined. Changes within a host were good to 28%, and those over 0.1 eV had the right sign in 96% of pairs. Ten phonon energies were 37% too low, largely as they leave out the ions beyond the cell.", "light": "Missed. All 16 energies were too low, by 0.45 eV on average (17%; DD-r²SCAN's missed by 12% and HISS's by 11%) and by up to 1.3 in ZnO, though changes over 0.2 eV within a host all had the right sign. Ten widths in GaN were within 11% on average, but their order was unreliable.", "cross_sections": "Missed badly. 30 of 44 got a value. The 16 that release under three times their relaxation energy were off by a median factor of 10, and by up to 10⁵. The other 14 were off by a median factor of about 6,000, and by up to 10¹⁰ or more, nearly all too low, as were all 7 at attractive centres.", "barriers": "Missed. The cross-sections' own had a value for only 11, which missed by 0.02 eV on average, or as much as their size. Of the 16 classical barriers on the curves, 8 were under 0.1 eV, and the rest were 0.12 to 2.3 eV. So a high barrier or a small cross-section here doesn't show that the real capture is slow."}, "known_error": "A random sample, of 69 levels of 25 defects, was repeated in HSE06 in a cell about twice as large, at one k-point. In gaps over 2 eV the levels moved by 0.3% of the gap on average, the relaxation energies by 1.5% of their mean and the barriers by 5% of theirs. In narrower gaps those were 1.3%, 7% and 27%, the last mostly in a few cases. Cross-sections typically moved under twofold, but at worst by over 10⁵ (in Ge). By the later, fuller set of those repeats, about one in nine distances between the minima, and one in seven Huang–Rhys factors, moved by 10% or more. Searching 26 crossings in all coordinates changed their barriers by about 20% of their mean, and lowered 5 by over 0.1 eV. In a small cell, VASP's HSE06 repeated 172 sums of the two relaxation energies to 0.3% of their mean in the wider gaps, and to 0.5% in the narrower. In one more it ended in another electronic state, and was 55% higher. A barrier that rests on an extended curve is rough. Searching 47 defects again, with three times the random moves, found a state that was over 0.1 eV lower at 5 of their 154 stable charges (3%), all in oxides.", "definitions": "Q is the mass-weighted distance along the straight line from the higher charge's minimum (x = 0) to the lower's (x = 1). A charge's relaxation energy is its energy at the other's structure above its own minimum. Its phonon energy is from the cell's curvature along Q about that minimum, and its Huang–Rhys factor counts the phonons in its relaxation. A barrier on the curves is the least classical energy at which the two states meet, with the carrier at its band's edge. Tunnelling or a crossing off the line can make a real activation energy far lower, and a repulsive centre's field adds to it. Marcus's is (released − λ)²/4λ, for the mean relaxation energy λ, where the two are within twofold. A capture is inverted if it releases more than the final charge's relaxation energy. Light's energies are vertical ones, between the level and that band's edge. They're given where they lie in the gap and both charges keep the carrier on the defect, and don't show that it glows. A width is at half height, for a Gaussian. It takes one vibration along the line for all those in the cell, and so is narrower than they would give wherever soft and stiff ones both take part. A cross-section is for direct capture by many phonons alone, into one final structure, and is the coefficient over √(3kT/m), with the density-of-states mass. It leaves out capture through excited or hydrogen-like states, other vibrations, Auger capture and light, so a real one can be far larger. The carrier is taken to be in its band, though many oxides trap holes by themselves. A host's atom between the sites, with an empty site beside it, has sometimes just swung aside by about 1 Å, with its bonds whole. A small v is a vacancy.", "band_gap_eV": {"HSE06": 2.54, "DD-r²SCAN": 3.35, "HISS": 3.46, "r²SCAN": 1.26}, "level_above_valence_band_eV": {"HSE06": 0.68, "DD-r²SCAN": 0.93, "HISS": 0.72, "r²SCAN": 0.22}, "distance_between_the_minima_u½Å": {"HSE06": 2.25, "DD-r²SCAN": 2.32, "HISS": 2.38, "r²SCAN": 2.07}, "longest_move_of_an_atom_Å": {"HSE06": 0.1, "DD-r²SCAN": 0.1, "HISS": 0.1, "r²SCAN": 0.09}, "part_of_each_relaxation_energy_from_ions_beyond_the_cell_eV": 0.21, "states": [{"charge": 3, "net_spin_μB": 0, "structure_in_HSE06": "One V lies on a 4-fold site of Zn, with 4 O at 1.72 Å.", "relaxation_energy_eV": {"HSE06": 1.07, "DD-r²SCAN": 1.12, "HISS": 1.22, "r²SCAN": 0.85}, "phonon_energy_meV": {"HSE06": 39, "DD-r²SCAN": 39, "HISS": 40, "r²SCAN": 37}, "Huang_Rhys_factor": {"HSE06": 25.0, "DD-r²SCAN": 27.0, "HISS": 28.0, "r²SCAN": 20.0}}, {"charge": 2, "net_spin_μB": 1, "structure_in_HSE06": "One V lies on a 4-fold site of Zn, with 4 O at 1.79 to 1.81 Å.", "relaxation_is_a_rough_one_from_an_extended_curve_in": "r²SCAN", "relaxation_energy_eV": {"HSE06": 1.16, "DD-r²SCAN": 1.22, "HISS": 1.31, "r²SCAN": 0.94}, "phonon_energy_meV": {"HSE06": 39, "DD-r²SCAN": 39, "HISS": 40, "r²SCAN": 38}, "Huang_Rhys_factor": {"HSE06": 27.0, "DD-r²SCAN": 29.0, "HISS": 31.0, "r²SCAN": 22.0}}], "electron_capture": {"reaction": "V_Zn(+3) + e⁻ → V_Zn(+2)", "centre": "attractive", "energy_released_eV": {"HSE06": 1.86, "DD-r²SCAN": 2.42, "HISS": 2.74, "r²SCAN": 1.04}, "barrier_rests_on_an_extended_curve_in": "DD-r²SCAN, HISS and r²SCAN", "barrier_on_the_curves_eV": {"r²SCAN": 0.0}, "Marcus's_barrier_eV": {"HSE06": 0.13, "DD-r²SCAN": 0.33, "HISS": 0.43, "r²SCAN": 0.01}, "emitted_light_eV": {"HSE06": 0.7, "DD-r²SCAN": 1.2, "HISS": 1.43}, "its_width_at_0_K_eV": {"HSE06": 0.55, "DD-r²SCAN": 0.56, "HISS": 0.58}, "doubts_on_the_cross_section": "The coupling along the line is very weak, as it is where symmetry forbids it, so other vibrations, or a band just past the edge, may carry the capture. With the coupling at V_Zn(+3) instead, HSE06 gives 8.1e-21 cm². An attractive centre often captures much faster through its hydrogen-like states.", "direct_multiphonon_cross_section_at_300_K_cm²": {"HSE06": 1.9e-18, "DD-r²SCAN": 2e-20, "HISS": 2.3e-21, "r²SCAN": 2.2e-17}, "its_range_among_the_hybrids_in_decades": 2.9, "in_HSE06": {"coupling_eV_per_u½Å": 0.0004, "coupling_taken_at": "V_Zn(+2)", "Sommerfeld_factor_at_300_K": 27.0, "coefficient_at_300_K_cm³_per_s": 4.5e-11, "cross_section_cm²": {"150 K": 1.9e-18, "450 K": 2.2e-18}, "its_activation_energy_near_300_K_eV": 0.01}}, "hole_capture": {"reaction": "V_Zn(+2) + h⁺ → V_Zn(+3)", "centre": "repulsive", "energy_released_eV": {"HSE06": 0.68, "DD-r²SCAN": 0.93, "HISS": 0.72, "r²SCAN": 0.22}, "barrier_on_the_curves_eV": {"HSE06": 0.04, "DD-r²SCAN": 0.01, "HISS": 0.06}, "Marcus's_barrier_eV": {"HSE06": 0.04, "DD-r²SCAN": 0.01, "HISS": 0.06, "r²SCAN": 0.13}, "absorbed_light_that_frees_the_carrier_eV": {"HSE06": 1.84, "DD-r²SCAN": 2.14, "HISS": 2.03}, "doubts_on_the_cross_section": "The coupling along the line is very weak, as it is where symmetry forbids it, so other vibrations, or a band just past the edge, may carry the capture. A point charge overstates the repulsion of so heavy or weakly screened a carrier.", "direct_multiphonon_cross_section_at_300_K_cm²": {"HSE06": 1.1e-24, "DD-r²SCAN": 3.6e-24, "HISS": "under 1e-24", "r²SCAN": "under 1e-24"}, "in_HSE06": {"coupling_eV_per_u½Å": 0.0002, "coupling_taken_at": "V_Zn(+3)", "Sommerfeld_factor_at_300_K": 7.1e-06, "coefficient_at_300_K_cm³_per_s": 9.8e-18, "cross_section_cm²": {"150 K": "under 1e-24", "450 K": 6.7e-24}}}, "agreement_between_methods": {"the_level_lies": {"in the gap's lower half": "HSE06, DD-r²SCAN, HISS and r²SCAN"}, "the_lower_barrier_on_the_curves_is": {"the hole's": "HSE06, DD-r²SCAN and HISS", "the electron's": "r²SCAN"}, "the_electron's_capture_is": {"inverted": "HSE06, DD-r²SCAN, HISS and r²SCAN"}, "the_hole's_capture_is": {"not inverted": "HSE06, DD-r²SCAN, HISS and r²SCAN"}, "range_of_λ_among_the_hybrids_as_percent_of_its_mean": 13}, "atoms_in_HSE06": {"orbital_that_takes_the_carrier": "By Löwdin's projections at x = 0.5 and one k-point, which can make like atoms differ, it has 70% on V1 (mostly d), 6% on O2 (mostly p), 6% on O1 (mostly p) and 6% on O4 (mostly p), and 0% on the half of the atoms that is furthest from the defect.", "bonds_and_near_distances_that_change_most_Å_from_+3_to_+2": ["Zn6–O1 2.248 → 2.114", "O4–Zn5 2.244 → 2.113", "Zn4–O1 2.206 → 2.093", "O4–Zn3 2.206 → 2.093", "Zn1–O2 2.212 → 2.104", "Zn2–O2 2.212 → 2.104"], "columns": "atom | place at x = 0, in Å from the defect's middle | move to x = 1, in Å | moments at x = 0 and 1, in μB | Bader charges likewise", "nearest_atoms": ["V1 | 0.00 0.00 0.00 | 0.00 -0.01 -0.02 | 0.00 0.91 | 2.33 2.17", "O1 | -1.41 0.81 -0.54 | -0.05 0.07 -0.04 | 0.00 0.02 | -1.14 -1.24", "O2 | 0.00 0.00 1.72 | 0.00 -0.02 0.07 | 0.00 0.02 | -1.14 -1.24", "O3 | 0.00 -1.63 -0.55 | 0.00 -0.10 0.01 | 0.00 0.01 | -1.14 -1.23", "O4 | 1.41 0.81 -0.55 | 0.05 0.07 -0.04 | 0.00 0.02 | -1.14 -1.24", "Zn1 | -1.73 1.00 2.66 | 0.07 -0.04 -0.03 | 0.00 0.00 | 1.32 1.31", "Zn2 | 1.73 1.00 2.66 | -0.07 -0.04 -0.03 | 0.00 0.00 | 1.32 1.31", "Zn3 | 1.61 2.93 0.04 | 0.00 -0.06 -0.01 | 0.00 0.00 | 1.32 1.31", "Zn4 | -1.62 2.93 0.04 | 0.00 -0.06 -0.01 | 0.00 0.00 | 1.32 1.31", "Zn5 | 1.63 0.95 -2.77 | 0.00 0.00 0.08 | 0.00 0.00 | 1.32 1.31", "Zn6 | -1.63 0.95 -2.78 | 0.00 0.00 0.08 | 0.00 0.00 | 1.32 1.31"]}, "curves_in_HSE06": {"columns": "x | Q in u½Å | the cell's energy in eV above its own minimum, of V_Zn(+3) | of V_Zn(+2). Brackets mark a point that the curve leaves out, as one charge's electrons are changing their state there or before it, and a dash one that wasn't obtained.", "points": ["-1.59 | -3.59 | 2.615 | –", "-1.19 | -2.68 | 1.412 | –", "-0.79 | -1.79 | 0.611 | (2.219)", "-0.40 | -0.89 | 0.147 | 1.865", "0.00 | 0.00 | 0.000 | 0.953", "0.25 | 0.56 | 0.057 | 0.534", "0.50 | 1.13 | 0.223 | 0.236", "0.75 | 1.69 | 0.493 | 0.059", "1.00 | 2.25 | 0.863 | 0.000", "1.39 | 3.12 | 1.617 | 0.139", "1.80 | 4.06 | 2.659 | 0.600", "2.22 | 5.01 | (3.897) | 1.401", "2.67 | 6.01 | (5.158) | 2.601"]}, "host_crystal": {"primitive_cell_Å": ["3.2354 0.0000 0.0000", "-1.6177 2.8020 0.0000", "0.0000 0.0000 5.2115"], "supercell_matrix": [[2, 4, -1], [1, -3, -1], [-4, -3, -1]], "nearest_image_Å": 12.4, "means_over_directions_in_r²SCAN": {"optical_permittivity": 4.36, "static_permittivity": 9.08, "mean_longitudinal_optical_phonon_meV": 70}, "masses_of_one_band_and_valley_in_HSE06": {"electron": {"density_of_states": 0.25, "harmonic_mean": 0.25}, "hole": {"density_of_states": 1.7, "harmonic_mean": 0.7}}}, "run_times": ["HSE06 relaxation and search for lower electronic states in our DFT code, 3 runs (140 atoms): 21 to 39 s each on one H100.", "HSE06 in our DFT code: both charges' relaxations, the points of both curves, and the searches for lower electronic states (140 atoms): 192 s on one H100.", "HSE06 relaxation of the perfect supercell, and band edges in the primitive cell, in our DFT code (140 atoms): 13 s on one H200.", "HSE06 electron–phonon couplings with the band edges in our DFT code (140 atoms): 110 s on one H100.", "DD-r²SCAN in our DFT code: both charges' relaxations, the points of both curves, and the searches for lower electronic states (140 atoms): 228 s on one H100.", "DD-r²SCAN relaxation of the perfect supercell, and band edges in the primitive cell, in our DFT code (140 atoms): 17 s on one H200.", "HISS in our DFT code: both charges' relaxations, the points of both curves, and the searches for lower electronic states (140 atoms): 301 s on one H100.", "HISS relaxation of the perfect supercell, and band edges in the primitive cell, in our DFT code (140 atoms): 26 s on one H200.", "r²SCAN in our DFT code: both charges' relaxations, the points of both curves, and the searches for lower electronic states (140 atoms): 1,083 s on 32 vCPUs (AMD EPYC 9755).", "r²SCAN relaxation of the perfect supercell, and band edges in the primitive cell, in our DFT code (140 atoms): 12 s on 32 vCPUs (AMD EPYC)."]}